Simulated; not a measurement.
{"formula": "Cr2B", "space_group": "Pnma", "property": "magnetocrystalline anisotropy and orbital moments", "method": {"name": "r²SCAN with spin–orbit coupling, in the projected form, by second variation, summed by tetrahedra, without the spins' canting", "program": "dft", "known_error": "On 20 ferromagnetic metals in our tests, given their measured structures and orders, it had the measured easy direction for 16 and the anisotropy constant within a factor of two for 10, but another order can reverse its sign. r²SCAN has no unique form for spins that can tilt. On 60 random magnets with small cells, in the DFT code but with smearing, older PAW data and coarser k-meshes, the spin–orbit part in its multicollinear form, which we trust less, differed from the projected form's by a median of 21%, and had the other sign for 6."}, "notes": ["The anisotropy is for 0 K, and includes the dipolar energy. We haven't tested the orbital moments against measurements.", "The remaining notes are on the crystal's structure and ground state.", "r²SCAN puts the magnetic metals Cr, Fe and Co too low in energy beside many of their compounds, so one that has been made can seem unstable, most of all where that element is among its competing phases.", "r²SCAN can give a metal moments that are too large, or that the real one lacks, and can choose the wrong order."], "structure": {"cell": {"a": 5.698, "b": 2.885, "c": 6.949}, "sites": [["Cr", "4c", 0.029, 0.25, 0.1692], ["Cr", "4c", 0.1426, 0.25, 0.5591], ["B", "4c", 0.2595, 0.25, 0.855]], "relaxed_in": "r²SCAN", "starting_structure": "a calculated one from the Alexandria database"}, "values": {"anisotropy_constant_MJ_per_m3": 0.16, "anisotropy_energy_meV_per_magnetic_atom": 0.014, "easy_axis": "a", "hard_axis": "c", "direction_is_clear_of_the_k_point_error": true, "orbital_moments_μB": {"spins along a": {"Cr1": -0.005}, "spins along b": {"Cr1": -0.008}}}, "ground_state": {"method": "r²SCAN", "program": "dft", "energy_above_hull_meV_per_atom": 135, "magnetic_order": "antiferromagnetic"}, "notes_on_the_results": {"notes": ["In the calculated order, spins are opposed in all of the Cr2–Cr2 pairs at 2.32 Å and in all of the Cr1–Cr2 pairs at 2.48 Å. An element's sites are numbered as they come in the structure. The real crystal's pattern can be another.", "Spin–orbit coupling is added to the collinear state by second variation. In r²SCAN the spin moments within atomic spheres are Cr1 ±1.09, Cr2 ±0.71, B ±0.07 μB.", "The easiest direction is a. Spins along b cost 0.0142 meV per magnetic atom more, and along c, the hardest, 0.0149. The barrier between the first two is K = 0.160 MJ/m³, to within about 0.045 from the k-points and how they are summed.", "In meV per magnetic atom, the energy along b less that along a is made of +0.0117 from spin–orbit coupling in second variation with smearing, +0.0027 from removing the smearing and −0.0001 from the dipolar fields between the atoms (without a sample's shape). Half the change in each element's spin–orbit energy is Cr +0.0116, B +0.0000. That splits what two elements cause together equally between them, and would add up to the first part if second order were exact.", "Orbital moments are means over a site's atoms, projected on orthogonalised (Löwdin) atomic orbitals, in second variation, and positive where parallel to the atom's spin.", "The dipolar part is summed over the spin density of the run without spin–orbit coupling. It leaves out each atom's field on itself, taking an atom to be all the points that lie nearest to it. With touching spheres as the atoms, it would be +0.0000 meV per magnetic atom, in place of −0.0001.", "In its projected form, r²SCAN sees the spin density only along the direction that is being tested, so a tilt of the spins away from that direction has no exchange field. Symmetry lets the spins cant when they lie along some of these directions. The projected form leaves out the energy of that canting, which can exceed the whole anisotropy, and reverse its sign.", "The finest k-mesh has 3,584 points. The directions' energies are summed on it by tetrahedra, which have no smearing but converge more slowly with the k-mesh. The density, the spin and orbital moments and the elements' shares have a Gaussian smearing of 0.1 eV. The PAW data and the cutoff, of 528 eV, are the defaults of the DFT code.", "The remaining notes are on the crystal's structure and ground state.", "Another structure of this formula, one from the Materials Project in space group Fddd, lies 76 meV per atom below the crystal."]}, "run_times": {"this_property": ["r²SCAN single point (12 atoms, 448 k-points, spin-polarised): 1.8 min on 4 vCPUs (Intel Xeon).", "NumPy and SciPy, dipolar sum over the spin density: 9 s on 4 vCPUs (Intel Xeon).", "r²SCAN single point with force-theorem magnetic anisotropy, continued from the converged state (12 atoms, 448 k-points, 3,584-point k-mesh for the non-self-consistent bands, spin-polarised): 17 min on 4 vCPUs (Intel Xeon).", "Together these used 76 vCPU-minutes."]}}